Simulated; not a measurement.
{"property": "binding energies and charge levels of a defect pair", "host": "zinc-blende BAs", "formula": "BAs", "space_group": "F-43m", "defect": "C on a site of As next to Si on a site of B", "symbol": "C_As–Si_B", "method": "The defects' values and the gaps are calculated by DFT, and not measured. The main ones are the hybrid HSE06's, with r²SCAN's beside them where those were obtained. The program is the DFT code, a plane-wave PAW code, at 420 eV, with one mean-value k-point in each supercell. In every functional the cell is held at r²SCAN's lattice, and the host's sites and the distances between them are r²SCAN's. At each charge r²SCAN relaxed many starts in the small cell (sites, bonds made or broken, spins and random moves), and the best of those in the main cell. HSE06 then relaxed the best few at the charges that might be stable, with further starts where a carrier might settle on one atom. In the main cell the lowest states' energies add r²SCAN's change from that k-point to a 2×2×2 mesh. Charged cells have Kumagai and Oba's correction (Phys. Rev. B 89, 195205), by our own code, with the static permittivity. Band edges are the perfect crystal's in the same functional, a hybrid's from a coarse mesh plus r²SCAN's change to a fine one, and they aren't shifted to the measured gap. As a check of the size, r²SCAN's lowest structures were relaxed again in the large cell. There is no spin–orbit coupling, dispersion term or vibrational energy. Each run's spin is collinear and fixed. Open shells with no net spin were tried only on dangling bonds in a covalent crystal, or where some moments had turned over by themselves. Holes on separate anions were mostly tried only with parallel spins, so their net spin is undecided.", "known_error": "Against 60 measured levels of pairs, most of them in Si and none a deep one in an oxide, this method's HSE06 missed by 0.09 eV on average and by at most 0.42, so close levels or spins may be in the wrong order, and 14 of the 60 came out metastable or at or beyond a band's edge. Against 18 measured binding energies HSE06 missed by 0.21 eV on average and by at most 0.74, nearly always binding too strongly. Other functionals' values weren't checked against measurements. Levels in wide-gap oxides and nitrides are probably less sure, since they move with the share of exact exchange. The large cell moved about 95% of r²SCAN's levels and bindings by 0.09 eV or less, though it tends to move a layered host's further. Searching 61 defects again, with three times the random moves, found a lower state in HSE06 for 5 of them, by 0.2 to 0.5 eV, and at 7 of 183 stable charges.", "definitions": "The two parts are nearest neighbours of their kinds of site, and an interstitial lies beside its partner or on an atom beside it. A binding energy is the separate parts' energy less the pair's, so it's positive where they attract. At a fixed charge the parts share it in the cheapest way that their counted states allow, which may leave a hole (h⁺) or an electron (e⁻) to the crystal. At a given Fermi level each has its own stable charge, and electrons come and go at that level. A neutral defect is the lowest of its neutral state and its charged ones with their carriers given to the crystal, at the band's edge or self-trapped. Each charge has the lowest sites, shape and spin that were found for it, so a level may join states on unlike sites. Levels are thermodynamic. Stable charges, structures and unlabelled values are HSE06's. A level at or just beyond an edge is of a localised state, and may lie inside the real gap, above all where HSE06's is too narrow. Another functional's values are for the same charges, from its own valence band, and may lie outside its own gap. They're left out where no such state was obtained in it, or its lowest isn't counted. A state isn't counted if a carrier has over 30% of its weight spread on the far half of the atoms, so shallow, hydrogen-like levels are missing, and such a donor or acceptor shows as charged across the gap. Nor is one in which the host breaks down at an extreme charge, by joining its anions with more holes than the parts bring or by further atoms leaving their sites, though most that have a milder charge's shape do count, as do most pairs with v_O at +2. Such states weren't searched in full. A state's energy is its cell's less the perfect cell's, with its electrons exchanged at the valence band's top and no reservoir for its atoms. Its nearest atoms are in Å from its middle. An atom's moment is the spin in its share of the cell, which can be a neighbour's dangling bond's. A small v is a vacancy.", "notes_with_values_in_HSE06_unless_they_name_another_method": [], "band_gap_eV": {"HSE06": 1.83, "r2SCAN": 1.38}, "binding_energies": {"at_fixed_charge": [{"reaction": "C_As(-1) + Si_B(+1) → C_As–Si_B(0)", "binding_eV": {"HSE06": 1.61, "r2SCAN": 1.58, "r2SCAN_in_the_large_cell": 1.56}}], "by_fermi_level_in_HSE06": [{"fermi_level": "the valence band's top", "reaction": "C_As(-1) + Si_B(+1) → C_As–Si_B(0)", "binding_eV": {"HSE06": 1.61}}, {"fermi_level": "mid-gap", "reaction": "C_As(-1) + Si_B(+1) → C_As–Si_B(0)", "binding_eV": {"HSE06": 1.61}}, {"fermi_level": "the conduction band's bottom", "reaction": "C_As(-1) + Si_B(+1) → C_As–Si_B(0)", "binding_eV": {"HSE06": 1.61}}], "between_neutral_defects_in_HSE06": {"binding_eV": {"HSE06": 3.44}, "with_their_carriers_in_the_crystal": ["C_As(-1)", "Si_B(+1)"]}, "further_apart_in_r2SCAN": {"charge": 0, "about": "Some pairings beyond nearest neighbours, on the nearest pair's kinds of site, each relaxed once at its spin, with no search. A negative energy means that it's bound more strongly.", "pairings": [{"sites_apart_Å": 3.97, "energy_above_the_nearest_pair_eV": {"r2SCAN": 1.2}}]}}, "stable_charges_in_HSE06": [0], "charge_transition_levels": [], "parts_alone": {"C_As": {"stable_charges_in_HSE06": [-1], "charge_transition_levels": []}, "Si_B": {"stable_charges_in_HSE06": [1], "charge_transition_levels": []}}, "states": [{"method": "HSE06, with r²SCAN's change to the finer mesh in its energy", "charge": 0, "stable_for_fermi_levels_eV": [0.0, 1.83], "net_spin_μB": 0, "structure": "One C lies on a 4-fold site of As, with 3 B at 1.72 Å and 1 Si at 1.89 Å. One Si lies 0.37 Å from a 4-fold site of B, with 1 C at 1.89 Å, 3 As at 2.34 Å and 3 B at 2.87 Å. Those two atoms are 1.89 Å apart.", "energy_eV": {"HSE06": 4127.745}, "of_which_Kumagai_Oba_correction_eV": 0, "nearest_atoms": ["C -0.55 -0.55 0.55", "Si 0.55 0.55 -0.55", "B 0.55 -1.48 1.48", "B -1.48 0.55 1.48", "B -1.48 -1.48 -0.55", "As 2.01 2.01 0.53", "As 2.01 -0.53 -2.01", "As -0.53 2.01 -2.01"]}, {"method": "HSE06, with r²SCAN's change to the finer mesh in its energy", "charge": -2, "stable_for_fermi_levels_eV": null, "net_spin_μB": 0, "structure": "One Si lies 0.56 Å from a 4-fold site of B, with 1 C at 1.89 Å, 1 B at 2.02 Å and 3 As at 2.33 to 2.51 Å. One C lies 0.31 Å from a 4-fold site of As, with 3 B at 1.63 to 1.73 Å and 1 Si at 1.89 Å. Those two atoms are 1.89 Å apart. Of the host's other atoms, these have drawn apart: As–B from 2.07 to 2.80 Å.", "energy_eV": {"HSE06": 4132.627}, "of_which_Kumagai_Oba_correction_eV": 0.617}], "search": {"charges_tried": [-2, -1, 0, 1, 2], "r2SCAN_relaxations_in_the_small_cell": 235, "r2SCAN_relaxations_in_the_main_cell": 9, "HSE06_relaxations": 4}, "host_crystal": {"lattice": "relaxed in r²SCAN", "primitive_cell_Å": ["2.3919 -2.3919 0.0000", "-2.3919 0.0000 -2.3919", "2.3919 2.3919 0.0000"], "atoms_Å": ["B 0.0000 0.0000 0.0000", "As 1.1960 -1.1960 -1.1960"], "static_permittivity_in_r2SCAN_xx_yy_zz": [9.4, 9.4, 9.4], "supercells": {"small": {"atoms": 64, "nearest_image_Å": 9.6}, "main": {"atoms": 216, "nearest_image_Å": 14.4, "matrix": [[-3, 0, 3], [-3, 0, -3], [-3, -6, -3]], "k_point": [0.23, -0.23, -0.25]}, "large": {"atoms": 512, "nearest_image_Å": 19.1}}}, "run_times": ["search of many r²SCAN relaxations, four at a time, in the small cell, 9 runs (64 atoms): 574 to 1,318 s each on 16 vCPUs (AMD EPYC).", "r²SCAN relaxation, in the main cell, 11 runs: 4 to 7 s each on one H100.", "HSE06 band edges, in the primitive cell (2 atoms): 8 s on 32 vCPUs (AMD EPYC).", "r²SCAN band edges, in the primitive cell, 2 runs (2 atoms): 6 to 22 s each on 32 vCPUs (AMD EPYC).", "HSE06 relaxation, in the main cell, 5 runs: 8 to 18 s each on one H100.", "r²SCAN single point, in the main cell on 2×2×2 k-points, 9 runs: 6 to 10 s each on one H100.", "r²SCAN single point, in the main cell, 4 runs: 4 to 5 s each on one H100.", "r²SCAN relaxation, in the large cell, 2 runs: 9 to 12 s each on one H100."]}